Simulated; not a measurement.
{"formula": "BaCdAsF", "space_group": "P4/nmm", "property": "phonon spectrum", "method": {"name": "harmonic phonons by finite displacements in r²SCAN", "program": "The DFT code for the forces and phonopy 4.13 for the interpolation, with our own scripts for the force constants and sums", "known_error": "In our tests of r²SCAN on insulators without moments, the highest optical frequency at Γ, without any longitudinal shift, was typically 1.3% from the measured one (91 crystals) and the entropy at 298 K 1.2% (62), with nine in ten within about 6 and 4%, but one soft polar mode was 30% too low."}, "notes": ["The force constants are from frozen waves at 8 distinct wavevectors, on a superlattice that is at least 12 Å across.", "The LO–TO splitting is from Born charges and ε∞ found by perturbation theory with r²SCAN.", "The optical frequencies at Γ are without the shift of the longitudinal modes.", "The sums over the modes are given whether or not the crystal survives to each temperature, and leave out anharmonicity and thermal expansion.", "An instability between the calculated wavevectors could be missed, as could a weak one to a uniform strain.", "The Debye temperature is that of a Debye spectrum with the same mean frequency, and can lie far from the usual one, which rests on the sound waves.", "The dispersion's lines are in the reciprocal axes of the conventional cell, and run from Γ up to the wave that doubles the primitive cell. A point with * is interpolated, which is least sure for the lowest branches, and can make a real mode imaginary. At ζ = 0 the longitudinal modes have their shift for that direction.", "The remaining notes are on the crystal's structure and ground state.", "The gap in r²SCAN is typically 20 to 30% too narrow, by our tests."], "values": {"has_imaginary_modes": false, "highest_frequency_cm-1": 327, "optical_frequencies_at_gamma_cm-1": [57, 57, 74, 74, 74, 88, 91, 91, 123, 123, 123, 151, 151, 169, 170, 198, 198, 200, 238, 238, 255], "highest_longitudinal_frequency_at_gamma_cm-1": 327, "frequencies_at_zone_boundary_cm-1": {"Z": [35, 35, 38, 38, 48, 61, 85, 85, 85, 85, 89, 123, 123, 131, 151, 151, 170, 195, 198, 198, 200, 238, 238, 327], "X": [56, 56, 65, 65, 72, 72, 75, 75, 100, 100, 123, 123, 137, 137, 164, 164, 166, 166, 210, 210, 218, 218, 246, 246], "R": [60, 60, 67, 67, 69, 69, 69, 69, 96, 96, 128, 128, 137, 137, 162, 162, 166, 166, 210, 210, 218, 218, 247, 247], "M": [64, 64, 69, 69, 77, 77, 86, 86, 103, 103, 128, 128, 151, 151, 161, 161, 174, 174, 184, 184, 204, 204, 273, 273], "A": [64, 64, 69, 69, 78, 78, 86, 86, 101, 101, 128, 128, 152, 152, 160, 160, 174, 174, 184, 184, 204, 204, 272, 272]}, "dispersion_cm-1": {"(ζ, 0, 0)": {"ζ = 0": [0, 0, 0, 57, 57, 74, 74, 74, 88, 91, 91, 123, 123, 151, 151, 156, 169, 171, 198, 200, 235, 238, 238, 255], "ζ = 1/8*": [18, 21, 36, 58, 59, 69, 75, 85, 88, 90, 97, 122, 125, 151, 152, 158, 169, 170, 199, 200, 235, 237, 237, 252], "ζ = 1/4*": [35, 42, 59, 63, 63, 67, 76, 85, 88, 99, 109, 120, 128, 149, 154, 160, 168, 169, 201, 203, 225, 233, 241, 250], "ζ = 3/8*": [51, 57, 57, 62, 68, 75, 77, 80, 94, 100, 120, 120, 132, 143, 159, 163, 167, 169, 205, 210, 217, 226, 244, 248], "ζ = 1/2": [56, 56, 65, 65, 72, 72, 75, 75, 100, 100, 123, 123, 137, 137, 164, 164, 166, 166, 210, 210, 218, 218, 246, 246]}, "(ζ, ζ, 0)": {"ζ = 0": [0, 0, 0, 57, 57, 74, 74, 74, 88, 91, 91, 123, 123, 151, 151, 156, 169, 171, 198, 200, 235, 238, 238, 255], "ζ = 1/8*": [29, 31, 47, 60, 61, 66, 84, 86, 87, 95, 96, 121, 129, 151, 152, 159, 169, 169, 196, 201, 232, 233, 242, 253], "ζ = 1/4": [51, 53, 60, 67, 68, 81, 85, 88, 93, 100, 109, 122, 140, 147, 156, 162, 166, 174, 192, 202, 214, 222, 255, 261], "ζ = 3/8*": [60, 62, 69, 73, 73, 77, 82, 89, 101, 102, 123, 127, 148, 149, 159, 160, 172, 174, 187, 194, 203, 212, 268, 270], "ζ = 1/2": [64, 64, 69, 69, 77, 77, 86, 86, 103, 103, 128, 128, 151, 151, 161, 161, 174, 174, 184, 184, 204, 204, 273, 273]}, "(0, 0, ζ)": {"ζ = 0": [0, 0, 0, 57, 57, 74, 74, 87, 88, 91, 91, 123, 123, 123, 151, 151, 171, 195, 198, 198, 200, 238, 238, 327], "ζ = 1/8*": [10, 10, 14, 55, 55, 76, 76, 84, 88, 91, 91, 123, 123, 125, 151, 151, 170, 195, 198, 198, 200, 238, 238, 327], "ζ = 1/4*": [19, 19, 27, 50, 50, 77, 79, 79, 89, 89, 89, 123, 123, 128, 151, 151, 170, 195, 198, 198, 200, 238, 238, 327], "ζ = 3/8*": [28, 28, 40, 44, 44, 68, 82, 82, 87, 87, 89, 123, 123, 130, 151, 151, 170, 195, 198, 198, 200, 238, 238, 327], "ζ = 1/2": [35, 35, 38, 38, 48, 61, 85, 85, 85, 85, 89, 123, 123, 131, 151, 151, 170, 195, 198, 198, 200, 238, 238, 327]}}, "density_of_states": {"bin_width_cm-1": 20, "percent_of_modes": [0, 2, 8, 17, 14, 4, 9, 10, 11, 4, 9, 4, 5, 3, 0, 0, 0]}, "mean_frequency_cm-1": 136, "mean_frequency_by_element_cm-1": {"Ba": 93, "Cd": 95, "As": 137, "F": 217}, "debye_temperature_of_the_mean_frequency_K": 260, "widest_gap_cm-1": 0, "zero_point_energy_meV_per_atom": 25.2, "vibrational_free_energy_meV_per_atom": {"50 K": 24, "100 K": 19, "200 K": -5, "298 K": -41, "600 K": -193, "1000 K": -455}, "vibrational_entropy_J_per_K_mol_atoms": {"50 K": 5.7, "100 K": 15.5, "200 K": 29.9, "298 K": 39.2, "600 K": 56.3, "1000 K": 68.9}, "isochoric_heat_capacity_J_per_K_mol_atoms": {"50 K": 10.0, "100 K": 18.0, "200 K": 22.7, "298 K": 23.9, "600 K": 24.7, "1000 K": 24.8}, "isochoric_specific_heat_at_298_K_J_per_g_K": 0.278, "mean_on_site_force_constant_N_per_m": {"Ba": 82, "Cd": 71, "As": 90, "F": 54}, "rms_displacement_along_one_axis_at_298_K_Å": {"Ba": 0.102, "Cd": 0.111, "As": 0.1, "F": 0.115}, "rms_displacement_along_one_axis_at_0_K_Å": {"Ba": 0.039, "Cd": 0.043, "As": 0.044, "F": 0.067}, "rms_displacement_by_axis_at_298_K_Å": {"Ba": {"c": 0.108, "perpendicular to c": 0.099}, "Cd": {"c": 0.122, "perpendicular to c": 0.105}, "As": {"c": 0.105, "perpendicular to c": 0.098}, "F": {"c": 0.118, "perpendicular to c": 0.113}}}, "structure": {"origin_choice": 2, "cell": {"a": 4.426, "c": 9.58}, "sites": [["Ba", "2c", 0.25, 0.25, 0.3467], ["Cd", "2a", 0.75, 0.25, 0], ["As", "2c", 0.25, 0.25, 0.8237], ["F", "2b", 0.75, 0.25, 0.5]], "relaxed_in": "r²SCAN", "starting_structure": "a calculated one from the Materials Project"}, "ground_state": {"method": "r²SCAN", "program": "dft", "energy_above_hull_meV_per_atom": 0, "magnetic_order": "none"}, "notes_on_the_results": {"notes": ["The zone's boundary is listed only where a wave doubles the cell. The softest mode there has 67% of its kinetic energy on Cd and 28% on As, and moves the atoms mostly perpendicular to c. Cd moves furthest.", "The spectrum has no gap wider than 6 cm⁻¹."]}, "run_times": {"this_property": ["r²SCAN single point, 9 runs (8 atoms, 128 k-points): 14 to 28 s each on 4 vCPUs (AMD EPYC), summing to 3.7 min.", "r²SCAN single point, 24 runs: from 16 s (16 atoms, 64 k-points) to 49 s (32 atoms, 32 k-points) on 16 vCPUs (AMD EPYC), summing to 10 min.", "r²SCAN DFPT permittivity and Born charges with their ground state (8 atoms, 128 k-points, 432-point k-mesh for the density and further k-points of its own for the field's response): 46 s on 16 vCPUs (AMD EPYC).", "phonopy, phonon spectrum and thermal properties from given force constants (8 atoms): 2 s on 4 vCPUs (AMD EPYC).", "phonopy, phonon density of states from given force constants (8 atoms): 2 s on 4 vCPUs (AMD EPYC).", "phonopy, phonon dispersion from given force constants (8 atoms): 2 s on 4 vCPUs (AMD EPYC).", "Together these used 3.1 vCPU-hours."]}}